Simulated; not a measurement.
{"formula": "Ba(NH3)2Br2", "space_group": "R-3m", "property": "Bader charges", "method": {"name": "r²SCAN+rVV10, with Bader's analysis of the density", "program": "our DFT code", "known_error": "In our tests on over 100 crystals, our DFT code's and VASP's mean charges of an element differed by 0.01 e in the median, and by about 0.3 e at most, in perchlorates, where our DFT code's match a calculation with all the electrons."}, "notes": ["A Bader charge is not an oxidation state: in a salt it's usually smaller, and in an alloy it also counts how the atoms share the space.", "Our own script averages the atoms' charges, and gives any maximum of the density on a bond between two like atoms of a non-metal or metalloid to those atoms.", "The remaining notes are on the crystal's structure and ground state.", "The gap in r²SCAN+rVV10 is typically 20 to 30% too narrow, by our tests."], "structure": {"cell": {"a": 5.489, "c": 17.933}, "sites": [["Ba", "3a", 0, 0, 0], ["N", "6c", 0, 0, 0.1641], ["H", "18h", 0.0985, 0.9015, 0.1866], ["Br", "6c", 0, 0, 0.3928]], "relaxed_in": "r²SCAN+rVV10", "starting_structure": "a calculated one from the Alexandria database"}, "values": {"mean_charges_e": {"Ba": 1.6, "N": -1.19, "H": 0.39, "Br": -0.78}, "mean_basin_volumes_Å3": {"Ba": 27.2, "N": 16.8, "H": 3.6, "Br": 36.7}}, "ground_state": {"method": "r²SCAN+rVV10", "program": "our DFT code", "energy_above_hull_meV_per_atom": 0, "magnetic_order": "none"}, "run_times": {"this_property": ["Our DFT code, r²SCAN+rVV10 single point with Bader charges (11 atoms, 245 k-points): 25 s on 4 vCPUs (Intel Xeon)."]}}